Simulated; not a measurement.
{"material": "amorphous Ta₇₆Bi₂₄ oxide", "nominal_atomic_percent": {"Bi": 7.36, "O": 69.33, "Ta": 23.31}, "how_its_cells_were_made": "The learned potential PET-MAD-S 1.6 cooled 6 melts of about 100 atoms (starting temperature 4100 to 4400 K) at 91 to 97 K/ps, with its pressure corrected to DFT's, to 45% of their starting temperature, and then to 300 K in a few ps. VASP, in r²SCAN+rVV10 without spin, then relaxed each glass's atoms and volume at 0 K. Springs kept the hot anions from pairing. So fast a quench leaves more disorder than a real glass has, and the composition may really crystallise or unmix.", "cell": "Number 1 of 6. One cell's values scatter about the glass's.", "atoms_in_the_cell": {"Bi": 7, "O": 68, "Ta": 23}, "structure": {"method": "A learned potential's quench, last relaxed in r²SCAN+rVV10 by our DFT code.", "cubic_cell_side_angstrom": 11.299, "positions_angstrom": {"Bi": [[8.59, 8.72, 0.44], [9.71, 5.66, 3.86], [2.51, 8.49, 4.43], [2.68, 11.11, 6.67], [4.49, 1.68, 3.9], [8.48, 4.73, 9.89], [2.42, 3.19, 1.21]], "O": [[5.96, 3.33, 4.13], [4.25, 7.38, 3.95], [1.83, 9.48, 7.75], [2.95, 10.24, 3.36], [11.16, 4.98, 5.44], [6.62, 4.24, 8.95], [11.04, 10.94, 3.04], [4.03, 10.78, 10.95], [5.93, 9.45, 9.11], [5.13, 0.36, 2.06], [1.52, 0.86, 8.14], [9.95, 5.3, 8.24], [8.87, 0.87, 0.88], [5.35, 1.88, 10.0], [8.88, 2.8, 9.13], [3.4, 3.51, 8.61], [0.36, 1.79, 5.08], [1.93, 6.51, 0.32], [6.41, 8.46, 4.01], [3.18, 7.96, 9.67], [0.18, 7.48, 7.17], [9.68, 7.64, 5.12], [0.45, 8.32, 10.17], [10.52, 3.85, 2.99], [2.97, 2.22, 5.93], [6.69, 10.96, 11.13], [4.97, 6.97, 0.52], [7.32, 2.85, 6.79], [4.51, 5.7, 9.15], [9.0, 10.21, 5.05], [0.83, 3.55, 7.57], [6.24, 4.15, 0.15], [4.48, 2.94, 2.01], [2.57, 2.06, 10.66], [0.12, 10.25, 5.65], [9.23, 1.48, 3.62], [11.14, 1.97, 1.45], [1.77, 5.99, 8.43], [9.42, 1.01, 6.44], [10.34, 7.69, 1.11], [11.08, 11.27, 11.12], [3.98, 6.94, 6.77], [9.3, 0.46, 9.22], [9.24, 3.24, 0.23], [4.63, 9.0, 1.75], [4.23, 9.28, 5.74], [6.22, 6.08, 5.2], [6.82, 0.45, 8.25], [8.06, 7.74, 9.9], [1.36, 7.66, 2.68], [7.62, 10.29, 2.64], [5.02, 4.32, 6.67], [0.1, 2.62, 9.98], [5.53, 5.59, 2.57], [3.7, 4.49, 11.16], [8.47, 4.65, 5.17], [2.29, 3.36, 3.61], [8.07, 4.37, 2.4], [4.1, 0.07, 8.17], [7.35, 7.58, 1.68], [6.49, 7.12, 7.52], [9.08, 9.1, 7.67], [2.28, 4.98, 6.04], [2.38, 0.93, 1.78], [7.12, 2.17, 2.07], [6.79, 9.27, 6.34], [1.69, 9.77, 0.99], [6.23, 0.39, 4.68]], "Ta": [[1.53, 8.0, 8.74], [9.96, 1.53, 10.58], [7.32, 8.51, 8.32], [6.7, 4.26, 5.6], [3.62, 10.55, 1.52], [5.09, 3.72, 9.86], [10.34, 0.49, 4.81], [1.61, 3.27, 5.27], [6.18, 3.95, 2.01], [0.88, 7.98, 0.94], [8.24, 1.53, 7.82], [9.27, 2.79, 2.15], [5.45, 7.79, 5.8], [5.29, 11.25, 9.55], [7.18, 10.14, 4.61], [10.31, 8.82, 6.29], [3.65, 6.42, 10.73], [3.61, 5.22, 7.39], [1.74, 2.41, 9.02], [5.6, 7.48, 2.4], [0.57, 0.25, 1.51], [0.19, 5.33, 7.27], [7.08, 0.35, 1.47]]}}, "density": {"method": "The volume that VASP's r²SCAN+rVV10 gave after the learned potential's quench.", "known_error": "It was 4% from the measured density (root mean square) in 45 oxide glasses and dense films.", "g_per_cm3": 7.73}, "thermal_conductivity": {"method": "Calculated by the harmonic theory of Allen and Feldman, in r²SCAN+rVV10 without spin, by our plane-wave PAW DFT code. That relaxed the cell's atoms again at its volume, to 0.003 eV/Å, and found its force constants by perturbation theory, at 500 eV and Γ. They were interpolated to 4×4×4 wavevectors, with the long-ranged forces of the Born charges. A mode's diffusivity sums its couplings to the others by the heat flux, and we gave that sum's delta function a Gaussian's standard deviation of 1 meV, which is four spacings of the lower half of the modes. The modes have Bose–Einstein statistics, and the structure is frozen at every temperature. Anharmonicity, the long free paths of sound waves, any electrons' heat and a film's interfaces are left out.", "known_error": "It usually reads low, and it failed its check on films. For about 55 bulk oxide glasses at room temperature, it gave a median 0.8 of the measured value, and 0.65 to 1.1 for eight in ten. About a quarter of those were measured as diffusivities, which we multiplied by our own heat capacities. For 19 oxide and nitride films the median was 0.8 too, but that range was 0.5 to 1.6, and it predicted the changes between one laboratory's films no better than assuming none. In–Zn and In–Ga–Zn oxides read 0.45 to 0.75, and no oxide of Hf or Zr could be checked. Other temperatures are nearly unchecked, and the cold values can be much lower still, as Si₃N₄'s was at 100 K.", "at_300_k_w_per_m_k": 0.612, "along_x_y_and_z_at_300_k_w_per_m_k": [0.589, 0.596, 0.651], "by_temperature_w_per_m_k": {"100 K": 0.332, "150 K": 0.439, "200 K": 0.515, "250 K": 0.571, "300 K": 0.612, "400 K": 0.666, "500 K": 0.698, "600 K": 0.717}}, "dielectric_response": {"method": "Perturbation theory in r²SCAN+rVV10 by our DFT code, on a shifted 2×2×2 mesh, with the ions' part from the harmonic modes at Γ. One soft mode can dominate that part in a cell.", "known_error": "These weren't themselves checked against measurements. In 356 oxide cells both constants were a median 2% above those of a method in VASP, whose static constant erred by about 25% against measured oxides. That one was 1.6 to 1.8 times too high for five of nine films with much La or Zr, and only 0.4 to 0.6 of the four highest measured constants, those of Nb₂O₅, SrTa₂O₆, LaLuO₃ and a bismuth borate.", "electronic_dielectric_constant": 4.38, "static_dielectric_constant": 20.8, "mean_born_charges_e": {"Bi": 4.47, "O": -2.51, "Ta": 6.06}}, "run_times": ["r²SCAN+rVV10 relaxation, perturbation theory with a field and Allen–Feldman sums in our DFT code (98 atoms): 594 s on 16 vCPUs (AMD EPYC)."]}